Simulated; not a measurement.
{"formula": "ScPdAuSn", "space_group": "F-43m", "property": "optical response and colour of a metal", "method": {"name": "r²SCAN", "program": "dft", "known_error": "In our tests on 21 metals, its reflectance near 633 nm missed the measured one by 4 percentage points in the median, but by 19 to 28 in copper, TiN and AuAl₂, and in an earlier test by 38 in VN."}, "notes": ["The spectrum is that of independent particles, without local fields or spin–orbit coupling. The free electrons' damping isn't calculated, but taken as 0.1 eV. The transitions between bands are smeared by 0.1 eV, and their lifetimes, which would smooth peaks and dips, are left out.", "A reflectance is a flat surface's at normal incidence, and the colour is that of its mirror reflection in daylight. They and ε are means over polarisations. The film is free-standing and has that mean ε, and the sunlight is AM1.5G. The sphere is far smaller than the wavelength, and a value for a range is a mean over photon energy. The dip is the lowest clear local minimum from 390 to 750 nm, and its place is only rough.", "r²SCAN puts the filled d bands of Au too high, so any transitions from them begin too low, in a true metal by some tenths of an eV.", "The lowest plasmon is taken as the first energy at which ε₁ rises through zero with an ε₂ under 2, or under 5 if that zero is sharp. The strongest peak of energy loss can lie far higher. Over 8 eV ε₁ often grazes zero, so the plasmon can be many eV wide, and another zero could have counted. Its energy hasn't been tested against measurement."], "structure": {"cell": {"a": 6.656}, "sites": [["Sc", "4a", 0, 0, 0], ["Pd", "4c", 0.25, 0.25, 0.25], ["Au", "4d", 0.75, 0.75, 0.75], ["Sn", "4b", 0.5, 0.5, 0.5]], "relaxed_in": "r²SCAN", "starting_structure": "a calculated one from the Alexandria database"}, "values": {"unscreened_plasma_energy_of_free_electrons_eV": 5.07, "lowest_plasmon_eV": 12.6, "interband_onset_eV": null, "reflectance_percent": {"450 nm": 33, "550 nm": 53, "633 nm": 62, "650 nm": 65}, "permittivity_at_633_nm": {"ε1": -8.2, "ε2": 13}, "dip_in_reflectance": {"wavelength_nm": 440, "reflectance_percent": 31}, "interband_ε2": {"0.5 eV": 25, "0.75 eV": 18, "1 eV": 30, "1.25 eV": 42, "1.5 eV": 42, "2 eV": 12, "3 eV": 8.8, "5 eV": 12}, "plasmonic_quality_−ε1/ε2_at_633_nm": 0.65, "colour_CIELAB": {"L*": 78, "a*": 2, "b*": 21, "C*": 21}, "sunlight_absorbed_by_an_opaque_piece_percent": 40, "daylight_through_a_10_nm_film_percent": 38, "absorption_of_a_small_sphere_in_water_um2_per_um3": {"400 to 700 nm": 22, "700 to 1350 nm": 3.7}, "mean_interband_ε2_from_800_to_2500_nm": 31}, "ground_state": {"method": "r²SCAN", "program": "dft", "energy_above_hull_meV_per_atom": 92, "magnetic_order": "none"}, "notes_on_the_results": {"notes": ["The mean ε₁ first rises through zero at 0.85 eV, but with an ε₂ of 25 that is too damped to count as a plasmon. The lowest zero that is sharp, or has little loss, is the plasmon at 12.60 eV.", "Up to 8 eV, the mean ε₂ of the transitions between bands has local peaks of 47 at 1.4 eV, 13 at 4.0 eV, 13 at 5.0 eV and 7.5 at 7.0 eV. It is already over 1 at 0.3 eV, the lowest energy that is looked at, so no onset is given. A clear window, in which it stays under 1 just above the plasmon, is looked for only where the plasmon lies under 5 eV.", "Between 0.5 and 5 eV, a small sphere of it in water absorbs with its most prominent peak at 2.57 eV, where its cross-section for each volume is 30 μm² per μm³ and ε is −0.52 + 8.0i. By 5 eV that cross-section has risen further, to 42. The sphere's plasmon needs ε₁ near −3.5 and a small ε₂."]}, "run_times": {"this_property": ["r²SCAN single point with independent-particle optics (4 atoms, 9×9×9 k-mesh, 65 bands, k·p interpolation between the k-points): 27 s on 4 vCPUs (AMD EPYC)."]}}